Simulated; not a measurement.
{"formula": "AcSnSbO6", "space_group": "P-31c", "property": "orbital make-up of the electronic states", "method": {"name": "r²SCAN, with Löwdin's projections of the states", "program": "our DFT code", "known_error": "In our tests on 61 crystals, our DFT code and VASP agreed within 0.05 eV on a centre and 1 point on a share nine times in ten, but another choice of orbitals often changes a share by 10 to 60% of itself, and typically moves a centre by 0.1 eV, or by 0.3 for an early metal's d and 0.7 for a metal's p."}, "notes": ["Our DFT code projects the states on free atoms' orbitals, made orthogonal by Löwdin's method, and our own script averages over energy, so counts and shares are approximate.", "A shell's centre is the mean energy of the middle 80% of its filled states, over all its element's atoms, and its marks are the means around their 10% and 90% points. Its count includes its share of the bonds, so a formally empty shell has one too.", "What a shell has below the lowest energy that is counted, as in the 2s bands of N, O and F, is left out, so its count can be short.", "Energies are from the valence-band top, and states are counted down to −12 eV, or −17 for Sn 5s and Sb 5s. A shell may have gaps between its marks, so its centre is a mean and needn't be a level. Weight in a distant band can pull a mark far out, and the centre too.", "The shares of the highest filled and the lowest empty state are means over any states that are degenerate with them. Those within 0.3 eV can differ, since a flatter band nearby can outweigh that state.", "The d shell of Ac is wide enough to take in part of the neighbours' states, so its weight in the filled states can be too high.", "The f shell of Ac is empty in the free atom, so its count is mixed in from other states, and its weight in the filled states depends much on the projection.", "These states are calculated without spin–orbit coupling, which would split Sb 5p and Sn 5p.", "The remaining notes are on the crystal's structure and ground state.", "The gap in r²SCAN is typically 20 to 30% too narrow, by our tests."], "caution": "Some of these results are doubtful; see the notes after them.", "structure": {"cell": {"a": 5.369, "c": 10.786}, "sites": [["Ac", "2b", 0, 0, 0], ["Sn", "2c", "1/3", "2/3", 0.25], ["Sb", "2d", "2/3", "1/3", 0.25], ["O", "12i", 0.0105, 0.3793, 0.6457]], "relaxed_in": "r²SCAN", "starting_structure": "a calculated one from the Alexandria database"}, "values": {"filled_shells": {"Ac 6d": {"electrons_per_atom": 0.9, "centre_eV": -2.21, "lower_mark_eV": -4.6, "upper_mark_eV": -0.7}, "Ac 5f": {"electrons_per_atom": 0.4, "centre_eV": -1.69, "lower_mark_eV": -4.9, "upper_mark_eV": -0.4}, "Sn 5s": {"electrons_per_atom": 0.6, "centre_eV": -5.67, "lower_mark_eV": -7.4, "upper_mark_eV": -5.0}, "Sn 5p": {"electrons_per_atom": 0.9, "centre_eV": -3.22, "lower_mark_eV": -4.4, "upper_mark_eV": -1.8}, "Sb 5s": {"electrons_per_atom": 0.7, "centre_eV": -7.2, "lower_mark_eV": -8.2, "upper_mark_eV": -6.2}, "Sb 5p": {"electrons_per_atom": 1.1, "centre_eV": -3.87, "lower_mark_eV": -4.5, "upper_mark_eV": -2.5}, "O 2p": {"electrons_per_atom": 5.0, "centre_eV": -1.75, "lower_mark_eV": -4.9, "upper_mark_eV": -0.3}}, "shares_within_0.3_eV_of_the_valence_band_top_percent": {"O 2p": 95, "Ac 5f": 1, "Ac 6d": 1, "the rest": 3}, "shares_within_0.3_eV_of_the_conduction_band_bottom_percent": {"O 2p": 19, "Sb 5s": 14, "Sn 5s": 14, "Ac 6d": 1, "the rest": 52}, "shares_of_the_highest_filled_state_percent": {"O 2p": 96, "the rest": 3}, "shares_of_the_lowest_empty_state_percent": {"O 2p": 16, "Sb 5s": 14, "Sn 5s": 13, "the rest": 57}}, "ground_state": {"method": "r²SCAN", "program": "our DFT code", "energy_above_hull_meV_per_atom": 0, "magnetic_order": "none"}, "notes_on_the_results": {"notes": ["The rest of the states lies in shells that aren't named, such as most elements' outer s, or in no orbital, as between the atoms. At the conduction-band bottom it is so large that the named shells are a poor description. Most metals' empty p shells aren't projected on, so their neighbours' counts and shares take in part of that weight."]}, "run_times": {"this_property": ["Our DFT code, r²SCAN single point with density of states (18 atoms, 108 k-points, 864-point k-mesh for the density of states): 41 s on 16 vCPUs (Intel Xeon)."]}}